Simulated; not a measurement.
{"formula": "PbTcO4Cl", "space_group": "C2/m", "property": "effective masses", "method": {"name": "r²SCAN+rVV10 without spin–orbit coupling or phonons, as the bare bands' conductivity masses, averaged over each edge's carriers at 300 K", "program": "The DFT code and BoltzTraP2 26.3.1", "known_error": "In our tests against HSE06 with spin–orbit coupling, r²SCAN's mean masses were 8% off for the electrons of 12 semiconductors and 13% off for the holes of nine, which were mostly too light."}, "notes": ["A carrier's mass is the harmonic mean over directions.", "The distance to the next band is the least at one k-point, among the states within 0.1 eV of the edge.", "Spin–orbit coupling on its heavy atoms can change the masses markedly.", "Coordinates of k are in the reciprocal axes of the conventional cell.", "The remaining notes are on the crystal's structure and ground state.", "The gap in r²SCAN+rVV10 is typically 20 to 30% too narrow, by our tests."], "caution": "The crystal's structure or ground state is in some doubt; see the notes after the results.", "values": {"electron_mass_mₑ": 2.9, "electron_masses_by_direction_mₑ": {"along [10−1]": 1.5, "along b": 4.6, "at 22° from [101]": 7.3}, "electron_density_of_states_mass_mₑ": 3.9, "effective_density_of_conduction_states_at_300_K_per_cm3": 1.9e+20, "conduction_bottom_at": "zone-boundary point k = (1, 0, −0.5)", "distance_to_the_next_conduction_band_eV": 0.15, "hole_mass_mₑ": 2.8, "hole_masses_by_direction_mₑ": {"at 8° from [101]": 2.1, "across that direction": 3.4}, "hole_density_of_states_mass_mₑ": 4.1, "effective_density_of_valence_states_at_300_K_per_cm3": 2.1e+20, "valence_top_at": "near k = (0.45, 0.04, 0.12)", "distance_to_the_next_valence_band_eV": 0.27}, "structure": {"cell": {"a": 10.543, "b": 7.731, "c": 7.175, "beta": 104.33}, "sites": [["Pb", "4i", 0.2007, 0, 0.124], ["Tc", "4i", 0.364, 0, 0.7303], ["O", "4i", 0.272, 0, 0.4986], ["O", "4i", 0.4748, 0, 0.2679], ["O", "8j", 0.171, 0.322, 0.1454], ["Cl", "4i", 0.0268, 0, 0.7614]], "relaxed_in": "r²SCAN+rVV10", "starting_structure": "a calculated one from the Alexandria database"}, "ground_state": {"method": "r²SCAN+rVV10", "program": "dft", "energy_above_hull_meV_per_atom": 49, "magnetic_order": "none"}, "notes_on_the_results": {"notes": ["The remaining notes are on the crystal's structure and ground state.", "The crystal lies 49 meV per atom above another structure of this formula, one built by analogy with a form of PbReO₄Cl, in space group Pmn2_1."]}, "run_times": {"this_property": ["r²SCAN+rVV10 single point with band energies, 5 runs (14 atoms, 30 k-points): from 13 s (bands at 57 k-points) to 44 s (bands at 320 k-points) on 16 vCPUs (Intel Xeon), summing to 2.2 min.", "r²SCAN+rVV10 single point with band energies (14 atoms, 30 k-points, bands at 1 k-point): 7 s on 4 vCPUs (Intel Xeon).", "BoltzTraP2, band interpolation and Boltzmann transport (14 atoms, 6 bands, 493 irreducible k-points): 8 s on 4 vCPUs (AMD EPYC).", "Together these used 36 vCPU-minutes."]}}